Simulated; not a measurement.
{"formula": "BiO(IO3)", "space_group": "Pca2_1", "property": "lattice thermal conductivity", "of": {"temperature_K": 300}, "method": {"name": "the phonons' Boltzmann equation with three-phonon, four-phonon and isotope scattering, and wave-like tunnelling between branches, on forces from r²SCAN+rVV10", "program": "The DFT code, phono3py 4.13 and FourPhonon 1.3, with our own scripts for the force constants", "known_error": "Our test against measurement left out runs that failed such a check."}, "notes": ["An element's sites are numbered in the order in which the structure lists them.", "Wavevectors q are in the reciprocal axes of the conventional cell.", "The vibrations are calculated without spin–orbit coupling, which can shift them with such heavy atoms.", "The remaining notes are on the crystal's structure and ground state.", "Without spin–orbit coupling, a wide gap in r²SCAN+rVV10 of an oxide of Bi is typically within about 10% of the measured edge of absorption.", "With spin–orbit coupling a gap in r²SCAN+rVV10 is usually too narrow, so it needn't be nearer the real one than the gap without."], "caution": "Some of these results are doubtful; see the notes after them.", "values": {"conductivity_W_per_m_K": null}, "structure": {"cell": {"a": 5.621, "b": 11.016, "c": 5.702}, "sites": [["Bi", "4a", 0.016, 0.1102, 0], ["I", "4a", 0.0021, 0.368, 0.4776], ["O", "4a", 0.1177, 0.2189, 0.3859], ["O", "4a", 0.1531, 0.7017, 0.227], ["O", "4a", 0.2398, 0.001, 0.7359], ["O", "4a", 0.2418, 0.4315, 0.1342]], "relaxed_in": "r²SCAN+rVV10", "starting_structure": "a measured one from the Crystallography Open Database"}, "ground_state": {"method": "r²SCAN+rVV10", "program": "dft", "energy_above_hull_meV_per_atom": 0, "magnetic_order": "none"}, "notes_on_the_results": {"notes": ["The conductivity isn't settled, since much of the heat would pass by tunnelling between modes, which this method overestimates in a crystal of weakly bound layers, chains or molecules.", "The solution itself came to 1.67 W/(m K), as a mean over directions. That and the figures below may be far off, and count as no values. The force constants were fitted to the forces in 70 randomly displaced supercells, with Born charges found by perturbation theory with r²SCAN.", "By direction, the solution came to 1.77 W/(m K) along a, 1.08 along b and 2.16 along c. The lowest isn't settled, since much of it is tunnelling between modes, which this method overestimates across weakly bound layers or chains.", "The heat capacity is 2.28 MJ/(m³ K). In displacements as large as classical thermal motion's, the cubic forces are 15% of the harmonic ones. The strongest bonds set that figure, which says little of a loosely held atom. Over all the modes, most of which carry little heat, the phonons' widths are on average 4.0% of their frequencies. Four-phonon collisions make 10% of the scattering of those that carry the heat.", "Half of the heat is carried by phonons below 39 cm⁻¹, and nine tenths below 266, in a spectrum that reaches 781 and whose widest gap runs from 520 to 624. Half is carried by free paths of over 16 nm, in modes that hold 0.74% of the heat capacity. Half is carried by phonons that are faster than 1.9 km/s, and half by those that live longer than 8.7 ps. These medians follow whichever modes still carry the heat, so more scattering can raise them.", "By frequency, in steps of 50 cm⁻¹ from zero, the shares of the heat are 64, 14, 5, 2, 4, 3, 2 and 1%, with 5% above 400. By branch, counted from the lowest at each wavevector, the first 6 carry 24, 21, 22, 3, 2 and 1%, and the other 66 together 29%.", "These are the 8 modes with the largest shares of the heat on this mesh of 315 wavevectors, each with its number of equivalent wavevectors, its frequency, speed and lifetime, and their joint share: branch 3 at q = (0, 1/5, 0), ×2, 22 cm⁻¹, 3.5 km/s, 40 ps, 4.2%; branch 3 at q = (1/9, 0, 0), ×2, 26 cm⁻¹, 3.7 km/s, 28 ps, 3.7%; branch 3 at q = (0, 0, 1/7), ×2, 36 cm⁻¹, 4.0 km/s, 17 ps, 3.6%; branch 1 at q = (1/9, 1/5, 0), ×4, 17 cm⁻¹, 1.9 km/s, 52 ps, 3.0%; branch 2 at q = (1/9, 1/5, 1/7), ×8, 26 cm⁻¹, 1.9 km/s, 17 ps, 2.1%; branch 3 at q = (1/9, 1/5, 0), ×4, 34 cm⁻¹, 3.0 km/s, 14 ps, 2.0%; branch 1 at q = (0, 1/5, 1/7), ×4, 21 cm⁻¹, 1.9 km/s, 27 ps, 2.0%; branch 1 at q = (1/9, 0, 0), ×2, 15 cm⁻¹, 2.2 km/s, 42 ps, 2.0%. The modes nearest Γ also stand for the longer waves that the mesh misses, so their shares, and those of the lowest frequencies, depend on the mesh.", "It would be 10% higher without four-phonon scattering, the same with one isotope of each element, and the same by relaxation times. Tunnelling between modes gives 22% of it, or 0.37 W/(m K), which is left out of the shares of the heat above. Our own correction for the longest sound waves, which phono3py's mesh samples poorly, gives 12% of the conductivity. In grains of 100 nm, whose walls scatter every phonon, it is 1.38 W/(m K), or 83% as much. That includes 0.37 W/(m K) of tunnelling, which was calculated again with the walls' scattering added to the modes' widths. Of the heat in those grains, tunnelling aside, half is carried below 45 cm⁻¹ and nine tenths below 304, and the lowest three branches carry 57%. Tunnelling isn't calculated again for the mean values without four-phonon scattering and with one isotope of each element, but is held at 0.37 W/(m K).", "By the fitted force constants, the lowest optical mode at Γ is 48 cm⁻¹, moving the atoms mostly along c, with 40% of its kinetic energy on Bi, 39% on I and 21% on O (11% on O2); and the lowest mode of the waves that double the cell, at q = (0, 1/2, 0), is 27 cm⁻¹, moving the atoms mostly along c, with 84% of its kinetic energy on Bi. Under 40 cm⁻¹ the fit can be off by tens of cm⁻¹, and can hide a weak instability. A mode can be low because its atoms are heavy, so these shares needn't show which atom is held most loosely.", "A separate calculation of its harmonic spectrum, by frozen waves, found no imaginary mode at its own wavevectors."]}, "run_times": {"this_property": ["Drawing of randomly displaced supercells: 2 s on 4 vCPUs (AMD EPYC).", "r²SCAN+rVV10 single point, 70 runs: from 8 s (72 atoms, 3 k-points) to 40 s (120 atoms, 6 k-points) on 16 vCPUs (AMD EPYC), summing to 23 min.", "r²SCAN+rVV10 single point, 4 runs (72 atoms, 2 k-points): 16 to 20 s each on 4 vCPUs (AMD EPYC), summing to 69 s.", "r²SCAN DFPT permittivity and Born charges with their ground state (24 atoms, 24 k-points, further k-points of its own for the field's response): 59 s on 16 vCPUs (Intel Xeon).", "phono3py and FourPhonon, phonon Boltzmann transport with three-phonon scattering and randomly sampled four-phonon processes, after a fit of force constants to given forces (24 atoms, 315 three-phonon q-points): 6.1 min on 16 vCPUs (Intel Xeon).", "Together these used 8.0 vCPU-hours."]}}